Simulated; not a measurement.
{"formula": "In2O3", "space_group": "Ia-3", "property": "a dopant's or impurity's charge states, levels and formation energy", "of": {"defect": "interstitial Li"}, "series": ["Guests between the atoms in In2O3 (Ia-3)", "Li between the atoms in different crystals"], "results": {"r²SCAN": {"method": {"name": "r²SCAN supercell at one k-point, searched from several starting structures in PBEsol, corrected for its size, and set against HSE06's band edges, with the energies of the states that are stable or nearly so from a larger supercell of 160 atoms", "program": "VASP 6.6.1 for the supercells and the alignment of the band edges, and our DFT code for the host's permittivities, gap in HSE06 and competing phases, with our own scripts for the search, the relaxations and the size correction", "known_error": "As it's run here, against 10 measured levels of interstitials (all in Si or Ge), this method was 0.08 eV off on average, or 7% of the gap (18% at worst), where guessing mid-gap is 27% off. Any that it didn't find in the gap (2) count as at its edge. That passed our mark. The tests of the method as it's run here weren't blind: the calculation, and our rules for which values count, were refined after results on those cases had been seen, though nothing was fitted to them. Formation energies were checked only for 8 interstitial 3d metals in Si, and were 0.43 eV (16%) from measured ones on average, and mostly too low.", "formation_energies": "They are VASP's, all lowered by 0.04 eV, which is our DFT code's difference from it on single points at a charge of +1, each with its own elements. That is because VASP's PAW files here are lighter."}, "values": {"host_band_gap_in_HSE06_eV": 2.6, "stable_charges": [1, 0], "transition_levels": [{"charges": "+1/0", "rests_on": "a hydrogen-like model with r²SCAN's band mass", "above_valence_band_eV": 2.58, "below_conduction_band_eV": 0.03, "kind": "shallow donor"}], "formation_energy_with_fermi_level_at_valence_band_top_eV": {"+1": -2.13, "0": 0.45}, "formation_energy_with_fermi_level_in_mid_gap_eV": -0.82, "growth_for_these_energies": {"favours_the_defect": "most", "chemical_potentials_from_elements_at_0_K_eV": {"Li": -1.64}, "in_equilibrium_with": ["solid InO from Alexandria", "solid LiInO₂ from the Materials Project"]}}, "bader_charges": {"method": "Bader's partition of r²SCAN's density in our DFT code, on VASP's structures and spins, in units of e. They are usually much smaller than formal charges.", "by_the_cell's_charge": {"+1": {"guest": 0.87, "nearest_neighbours": [{"element": "O", "count": 4, "mean_charge": -1.35, "in_the_perfect_crystal": -1.3}]}}}, "second_code": {"method": "Our DFT code repeated the stable states in r²SCAN as single points on VASP's structures and spins, with its own PAW files and its own energies of the elements. It then searched each for a lower electronic state, with the spin free and the atoms held. The structures, the band edges, any change in a larger supercell and any hydrogen-like estimate are taken from the first calculation, so those aren't checked.", "formation_energy_from_the_elements_in_mid_gap": {"VASP_eV": -2.43, "dft_eV": -2.46, "difference_as_percent": -1.5}, "search_by_charge": {"+1": "It found no state more than 0.05 eV lower."}}}, "HSE06": {"method": {"name": "HSE06 supercell at one k-point, with the atoms relaxed from where r²SCAN left them after a search in PBEsol, and corrected for its size, with r²SCAN's changes of energy in a larger supercell of 160 atoms", "program": "Our DFT code, after the semilocal runs in VASP 6.6.1, with our own scripts for the search, the relaxations and the size correction", "known_error": "As it's run here, against 9 measured levels of interstitials (all in Si or Ge), this method was 0.13 eV off on average, or 12% of the gap (28% at worst), where guessing mid-gap is 26% off. Any that it didn't find in the gap (2) count as at its edge. That missed our pass mark, since it lacked over a fifth of the levels. It gave no value for 1 more. The tests of the method as it's run here weren't blind: the calculation, and our rules for which values count, were refined after results on those cases had been seen, though nothing was fitted to them."}, "values": {"host_band_gap_eV": 2.61, "stable_charges": [1, 0], "transition_levels": [{"charges": "+1/0", "rests_on": "a hydrogen-like model with r²SCAN's band mass", "above_valence_band_eV": 2.58, "below_conduction_band_eV": 0.03, "kind": "shallow donor"}]}}, "DD-RSH-CAM": {"method": {"name": "DD-RSH-CAM supercell at one k-point, with the atoms relaxed from where r²SCAN left them after a search in PBEsol, and corrected for its size, with r²SCAN's changes of energy in a larger supercell of 160 atoms", "program": "Our DFT code, after the semilocal runs in VASP 6.6.1, with our own scripts for the search, the relaxations and the size correction", "known_error": "As it's run here, against 9 measured levels of interstitials (all in Si or Ge), this method was 0.23 eV off on average, or 20% of the gap (54% at worst), and mostly too high, where guessing mid-gap is 26% off. Any that it didn't find in the gap (2) count as at its edge. That missed our pass mark, since it lacked over a fifth of the levels. It gave no value for 1 more. The tests of the method as it's run here weren't blind: the calculation, and our rules for which values count, were refined after results on those cases had been seen, though nothing was fitted to them."}, "values": {"host_band_gap_eV": 3.68, "stable_charges": [1, 0], "transition_levels": [{"charges": "+1/0", "rests_on": "a hydrogen-like model with r²SCAN's band mass", "above_valence_band_eV": 3.65, "below_conduction_band_eV": 0.03, "kind": "shallow donor"}]}}}, "agreement": "The functionals r²SCAN, HSE06 and DD-RSH-CAM agree that this defect can turn positive (a donor level), and that it is stable at a charge of +1 and 0. A level counts here however deep it is, and needn't dope the crystal. The one level that can be compared is (+1/0): r²SCAN, HSE06 and DD-RSH-CAM make it shallow by the same hydrogen-like model, and differ by under 1% of the gap. These results aren't independent: the hybrids start from r²SCAN's structures and spins, or from each other's, and try no other charge, and r²SCAN takes HSE06's band edges.", "formation_energy_from_the_elements_in_mid_gap": {"about": "The guest comes from its element at 0 K, and any atom that it replaces returns to its own, so no compound limits their chemical potentials. The Fermi level is in the middle of HSE06's gap, and each method has its own lowest charge there. The elements have r²SCAN's structures and magnetic orders in each method, but for weak moments and moves worth under 0.05 eV, and any change that r²SCAN found in a larger supercell is added in each. Unless it's noted otherwise, the r²SCAN and rev-vdW-DF2 values are VASP's, shifted by our DFT code's difference from it on single points in r²SCAN. The HSE06 value comes from the same code and supercells as its levels, with no dispersion forces. The rev-vdW-DF2 value comes from single points in VASP on r²SCAN's structures and spins, at each charge within 0.5 eV of the lowest in r²SCAN. HSE06's and rev-vdW-DF2's formation energies haven't been checked against measurements.", "r²SCAN": {"program": "VASP, shifted towards our DFT code", "charge": 1, "energy_eV": -2.46}, "HSE06": {"program": "our DFT code", "charge": 1, "energy_eV": -2.41, "by_charge_with_fermi_level_at_valence_band_top_eV": {"+1": -3.71}}, "rev-vdW-DF2": {"program": "VASP, shifted towards our DFT code", "charge": 1, "energy_eV": -2.38}, "agreement": {"on_the_sign": "they agree", "spread_eV": 0.08, "spread_as_percent_of_the_mean_size": 3}}, "explaining_quantities": {"about": "These are for the first supercell, and the charges that came out stable, except those whose energy is only an estimate. Each functional relaxes from the last one's structure, and stops once it's predicted to gain under 8 meV more (16 in r²SCAN, after its first step), so distances may be a few hundredths of an Å off its own minimum, or still the last one's. One k-point can split bonds that should be equal, by as much as 6% for a soft centre in a narrow gap, and so a splitting of that size doesn't show a real distortion. A guest's move off its site may be false too. Orbitals are Kohn–Sham ones at the supercell's one k-point, which misses the band edges, and count from that functional's own valence-band top with no correction for the cell's charge, so they aren't transition levels. The nearest atoms needn't all be bonded.", "host_band_edges_on_r²SCAN's_structure_with_the_mean_potentials_aligned": {"r²SCAN": {"valence_band_top_eV": 0.0, "conduction_band_bottom_eV": 1.66}, "HSE06": {"valence_band_top_eV": -0.75, "conduction_band_bottom_eV": 1.85}}, "host_static_permittivity_in_r²SCAN_principal_values": [10.5, 10.5, 10.5], "r²SCAN": {"moments_and_shares": "within VASP's atomic spheres", "by_charge": {"+1": {"nearest_atoms_Å": {"O": [1.82, 1.83, 2.06, 2.07]}, "largest_move_of_a_host_atom_Å": 0.15, "the_cell's_moment_μB": 0, "highest_filled_orbital": {"eV": -0.07, "percent_on_the_guest": 0}, "lowest_empty_orbital": {"eV": 2.53, "percent_on_the_guest": 0}}}}, "HSE06": {"moments_and_shares": "Hirshfeld's and Voronoi's, in our DFT code", "by_charge": {"+1": {"nearest_atoms_Å": {"O": [1.82, 1.82, 2.06, 2.07]}, "largest_move_of_a_host_atom_Å": 0.15, "the_cell's_moment_μB": 0, "highest_filled_orbital": {"eV": -0.08, "percent_on_the_guest": 0}, "lowest_empty_orbital": {"eV": 3.48, "percent_on_the_guest": 0}}}}, "DD-RSH-CAM": {"moments_and_shares": "Hirshfeld's and Voronoi's, in our DFT code", "by_charge": {"+1": {"nearest_atoms_Å": {"O": [1.82, 1.83, 2.05, 2.06]}, "largest_move_of_a_host_atom_Å": 0.15, "the_cell's_moment_μB": 0, "highest_filled_orbital": {"eV": -0.07, "percent_on_the_guest": 0}, "lowest_empty_orbital": {"eV": 4.58, "percent_on_the_guest": 1}}}}}, "structure": {"host": {"relaxed_in": "r²SCAN", "relaxed_by": "our DFT code", "cell": {"a": 10.157}, "sites": [["In", "8a", 0, 0, 0], ["In", "24d", 0.2839, 0, 0.25], ["O", "48e", 0.0954, 0.1401, 0.6322]], "starting_structure": "a measured one from the Crystallography Open Database"}, "defect_in_r²SCAN": {"supercell_vectors_Å": [[0.0, 0.0, -10.157], [0.0, 10.157, 0.0], [10.157, 0.0, 0.0]], "the_16_nearest_atoms_from_the_guest_by_charge_Å": {"+1": [["O", 1.11, 0.96, 1.09], ["O", 1.11, -0.95, -1.09], ["O", -1.1, -1.31, 1.13], ["O", -1.11, 1.32, -1.15], ["In", -2.52, 0.0, -0.01], ["O", -1.64, 1.36, 1.56], ["O", -1.64, -1.35, -1.57], ["In", -0.25, 0.06, 2.64], ["In", -0.25, -0.05, -2.65], ["In", -0.25, -2.63, -0.36], ["In", -0.25, 2.64, 0.35], ["In", 2.74, 0.0, -0.01], ["O", 0.74, -3.66, 1.2], ["O", 0.74, 3.67, -1.21], ["O", 1.2, -1.32, 3.51], ["O", 1.2, 1.33, -3.52]]}}}, "notes": {"on all the methods": ["Charges from +1 to −1 were calculated, in a supercell of 80 atoms whose images lie 10.2 Å apart. There, at one mean-value k-point, away from Γ, VASP relaxed twelve defect structures with PBEsol, and then, with r²SCAN, the best at each charge that the defect held. A relaxation stops, often at its first step in the second functional, once it is predicted to gain under 4 meV more in the first or 8 meV in the second (16 after its first step), and that gain is counted. One that runs out of steps may have up to 50 meV left. The size correction (after Kumagai and Oba) uses a static permittivity of 10.5. Of the structures in PBEsol, 4 began from random places, at a charge of +1. Where PBEsol left other forms near the best there, the lowest few were relaxed in r²SCAN too. That stage found no clearly lower state that is counted.", "Only its likeliest places and some random ones were calculated, so a lower one may have been missed.", "A guest that takes a host atom's site, and leaves that atom between the others, can count as this defect too, but the search often misses such forms. The values aren't compared with those of the two as separate defects, which may cost less.", "Only the nearest neighbours are listed, so longer bonds may be left out.", "Every value leaves out spin–orbit coupling, which in r²SCAN hardly changes the host's gap.", "The host was relaxed with its symmetry kept. On a coarser k-mesh that both codes took, VASP's gap with the supercell's PAW files differs from our DFT code's in HSE06 by +0.003 eV (+0.1%), and in DD-RSH-CAM by −0.003 eV (−0.1%).", "DD-RSH-CAM's share of exact exchange comes from the electronic permittivity in r²SCAN, and wasn't made self-consistent. Fitted to the screening in the random-phase approximation on r²SCAN's bands, its inverse range is 1.40 Å⁻¹.", "The search can still miss a lower structure. In 91 settled defects of a random sample, twelve further random starting structures at each charge that they held lowered the least energy at some Fermi level by over 0.1 eV in 11, in r²SCAN's first supercell. The median of those falls was 0.4 eV (17% of the gap), and the largest 1.9 eV. Counting unstable charges too, 27 of 424 states fell by over 0.1 eV. This record's values include no such further random structures.", "To scale any error here, 0.1 eV is 3.8% of this crystal's gap in HSE06. The tests and other runs of ours that the methods' notes cite mostly used earlier builds of the programs."], "on r²SCAN": ["Aligned by the mean electrostatic potential, HSE06's valence-band top lies 0.75 eV below r²SCAN's, and its conduction-band bottom 0.19 eV above r²SCAN's, whose gap is 1.66 eV with the supercell's settings. Unless it is said below, a deep level stays put while those edges move, so its depth changes by that edge's shift.", "With r²SCAN, VASP also relaxed the states that are stable or nearly so in a larger supercell, of 160 atoms whose images lie 14.4 Å apart, and corrected them likewise. That changed their energies by 0.00 eV at +1. The results include those changes, while the structures are the first cell's. Any other charge takes the change of the nearest one that was repeated. Counting from the valence-band top, the first cell alone gave (+1/0) shallow, about 0.026 eV from the conduction-band bottom by a hydrogen-like model.", "The level (+1/0) is shallow: no deeper state of its electron was found by a search that began in PBEsol, and a hydrogen-like model with a calculated band mass of 0.21 free-electron masses binds it by roughly 0.026 eV.", "At a charge of +1, it has 4 O at 1.82 to 2.07 Å.", "From its element at 0 K, whatever else that would form, it costs 1.64 eV less.", "O₂ is taken as no richer than at 1000 K and 1 bar, and all else is at 0 K. With the Fermi level less than 2.13 eV above the valence-band top its energy is below zero, so it would form until it had pushed the Fermi level back.", "HSE06 often makes so wide a gap too narrow, by a few tenths of an eV or, in the widest, by over 2 eV, so levels may lie further from one edge or both than is given, and one just inside the true gap may be missed. The edges' error also passes into the formation energies of charged states, and of those with a shallow or localised carrier.", "The chemical potentials rest on energies at 0 K in r²SCAN, by our DFT code, of the elements, the host and any competing phases, each relaxed within its symmetry and searched for lower magnetic states in small cells. Those phases were picked from lists of known and predicted crystals by earlier calculations and learned potentials' estimates, so one may have been missed. Unmeasured cells that seem to be only the host with a little of the guest weren't counted.", "The potentials depend on a compound of which our lists have no measured structure. If it isn't really so stable, the defect would usually cost less."], "on HSE06": ["Our DFT code then relaxed the perfect cell and two of the defect's structures in HSE06, on the same lattice. The perfect cell's atoms hardly moved. The valence-band top and the gap of 2.61 eV are HSE06's by our DFT code for the crystal's own cell, whose atoms were relaxed likewise, but on a k-mesh and with its symmetry kept. That hardly changed the gap.", "At each structure's end our DFT code searched for a lower electronic state, with the net spin free. The atoms were held in that search, so it can miss a state that is lower only once they have moved. For the states that count it found none more than 0.03 eV lower.", "With r²SCAN, VASP also relaxed the states that are stable or nearly so in a larger supercell, of 160 atoms whose images lie 14.4 Å apart, and corrected them likewise. That changed their energies by 0.00 eV at +1. HSE06 wasn't run in that cell, and its energies at those charges are given the same changes. Any other charge takes the change of the nearest one that was repeated.", "As the Fermi level rises through the gap, the defect's charge goes from +1 to 0. (+1/0) is shallow: no deeper state of its electron was found, and a hydrogen-like model with a calculated band mass of 0.21 free-electron masses binds it by roughly 0.026 eV. No negative state was found to be stable in the gap.", "Counting from the valence-band top, the study from r²SCAN's energies, in the same gap, has (+1/0) shallow, about 0.026 eV from the conduction-band bottom by a hydrogen-like model.", "At a charge of +1, it has 4 O at 1.82 to 2.07 Å.", "In HSE06 some of the charge is in a band at a charge of 0, so that state is left out.", "The defect's own relaxation in HSE06 gained 0.01 eV at +1.", "These further numbers aren't settled. A state at a charge of 0 isn't counted, since some of the charge is in a band. If it is counted, then by HSE06's own states, at +1 and 0, (+1/0) lies 0.62 eV inside the conduction band. The energy of so spread an electron depends on the cell. At its one k-point, the perfect crystal's lowest empty level lies 0.93 eV above the conduction-band bottom, and the electron gains up to 0.12 eV by exchange with itself.", "A shallow level's depth isn't the hybrid's own, since the model takes the mass and permittivity that the study in r²SCAN used. HSE06 often makes so wide a gap too narrow, by a few tenths of an eV or, in the widest, by over 2 eV, so levels may lie further from one edge or both than is given, and one just inside the true gap may be missed."], "on DD-RSH-CAM": ["Our DFT code then relaxed the perfect cell and two of the defect's structures in DD-RSH-CAM, on the same lattice. The perfect cell's atoms moved by up to 0.01 Å, which gained 0.03 eV, and the defect's structures were given the same moves beforehand. The valence-band top and the gap of 3.68 eV are DD-RSH-CAM's by our DFT code for the crystal's own cell, whose atoms were relaxed likewise, but on a k-mesh and with its symmetry kept. That hardly changed the gap. DD-RSH-CAM's share of exact exchange falls from 100% at short range to 23% at long range, which is the inverse of the crystal's electronic permittivity, and is half way between at 0.3 Å.", "At each structure's end our DFT code searched for a lower electronic state, with the net spin free. The atoms were held in that search, so it can miss a state that is lower only once they have moved. For the states that count it found none more than 0.03 eV lower.", "With r²SCAN, VASP also relaxed the states that are stable or nearly so in a larger supercell, of 160 atoms whose images lie 14.4 Å apart, and corrected them likewise. That changed their energies by 0.00 eV at +1. DD-RSH-CAM wasn't run in that cell, and its energies at those charges are given the same changes. Any other charge takes the change of the nearest one that was repeated.", "As the Fermi level rises through the gap, the defect's charge goes from +1 to 0. (+1/0) is shallow: no deeper state of its electron was found, and a hydrogen-like model with a calculated band mass of 0.21 free-electron masses binds it by roughly 0.026 eV. No negative state was found to be stable in the gap.", "Counting from the valence-band top, the study from r²SCAN's energies, in HSE06's gap of 2.6 eV, has (+1/0) shallow, about 0.026 eV from the conduction-band bottom by a hydrogen-like model.", "At a charge of +1, it has 4 O at 1.82 to 2.06 Å.", "In DD-RSH-CAM some of the charge is in a band at a charge of 0, so that state is left out.", "The defect's own relaxation in DD-RSH-CAM gained 0.02 eV at +1.", "These further numbers aren't settled. A state at a charge of 0 isn't counted, since some of the charge is in a band. If it is counted, then by DD-RSH-CAM's own states, at +1 and 0, (+1/0) lies 0.37 eV inside the conduction band. The energy of so spread an electron depends on the cell. At its one k-point, the perfect crystal's lowest empty level lies 0.96 eV above the conduction-band bottom, and the electron gains up to 0.41 eV by exchange with itself.", "A shallow level's depth isn't the hybrid's own, since the model takes the mass and permittivity that the study in r²SCAN used. In our tests on oxides of Zn, Cd or main-group metals, DD-RSH-CAM's gap was usually wider than the measured one, in nine of them by 0.7 eV on average. So this gap may be too wide, and levels may lie nearer one edge or both than is given."]}, "run_times": ["HSE06 single point, with a search for lower states, in our DFT code (80 atoms): 14 s on one H100.", "HSE06 relaxation, with a search for lower states, in our DFT code, 3 runs (80 to 81 atoms): 13 to 21 s each on one H200.", "HSE06 band edges of the host in our DFT code (40 atoms): 54 s on 16 vCPUs (AMD EPYC).", "HSE06 relaxation of the host's own cell in our DFT code (40 atoms): 105 s on 8 vCPUs (AMD EPYC).", "HSE06 band edges of the host in our DFT code (40 atoms): 225 s on 8 vCPUs (Intel Xeon).", "DD-RSH-CAM single point, with a search for lower states, in our DFT code (80 atoms): 454 s on 8 vCPUs (AMD EPYC).", "DD-RSH-CAM relaxation, with a search for lower states, in our DFT code (80 atoms): 398 s on 8 vCPUs (AMD EPYC).", "DD-RSH-CAM band edges of the host in our DFT code (40 atoms): 102 s on 16 vCPUs (AMD EPYC).", "DD-RSH-CAM relaxation of the host's own cell in our DFT code (40 atoms): 226 s on 8 vCPUs (Intel Xeon).", "DD-RSH-CAM band edges of the host in our DFT code (40 atoms): 318 s on 8 vCPUs (AMD EPYC).", "DD-RSH-CAM relaxation, with a search for lower states, in our DFT code (81 atoms): 34 s on one H200.", "DD-RSH-CAM relaxation, with a search for lower states, in our DFT code (81 atoms): 29 s on one H100.", "HSE06 single point of a reference in our DFT code (1 atoms): 10 s on 8 vCPUs (AMD EPYC).", "r²SCAN single point, with a search for lower states, in our DFT code, 2 runs (80 to 81 atoms): 38 to 42 s each on 8 vCPUs (AMD EPYC).", "r²SCAN single point of a reference in our DFT code (1 atoms): 3 s on 8 vCPUs (AMD EPYC)."]}